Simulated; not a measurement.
{"material": "monolayer HfS₂ on Pb(100)", "family": "contacts to monolayer semiconductors", "design": {"channel": "HfS2", "contact": "Pb", "face": "(100)"}, "system": "monolayer HfS₂ on Pb(100)", "channel": "HfS₂", "contact": "Pb", "contact_structure": "fcc", "contact_face": "(100)", "method": "One unstrained sheet on a slab of the contact, relaxed in r²SCAN+rVV10 by our DFT code, with 0.1 eV of Gaussian smearing, from a structure that the learned potential PET-MAD had chosen and relaxed. The free sheet's HSE06 band edges, with spin–orbit shifts from r²SCAN in VASP, are placed by the electrostatic potential at the sheet's innermost atoms. The values are the cells' weighted mean.", "check_against_measurements": {"summary": "Against published spectra of 18 monolayers on clean conductors (such as those of Bruix et al.), hole barriers were 0.20 eV off (root mean square, and 0.64 at worst), and the change from one channel to another 0.13 eV off, while three monolayer transistors' electron barriers (Xing et al. and Liu et al.) were 0.16 to 0.63 eV under the calculated ones. The change from one contact to another is much less sure: in those spectra it was 0.23 eV off, no better than predicting no change (0.20), and in devices, mostly of thicker flakes that were calculated as one sheet, it was 0.34 eV off against 0.42, a gain that rests on one laboratory's series, with only 5 of 14 large calculated changes measured at half their size or more. One more measured contact gave no result, as its relaxation didn't settle. A later comparison, with one spectrum each of MoSSe, WSSe, PtTe₂, phosphorene, arsenene and PbI₂ (such as that of Sakano et al.), was worse: their hole barriers were 0.38 eV off (0.73 for phosphorene), and a change of channel 0.41 eV, against 0.73 for predicting none. Beyond those, only the dichalcogenides of Mo and W, PtSe₂, InSe and GaSe were compared. The other properties, the metallic compounds and most of the other contacts weren't.", "properties": {"electron barrier": {"bar": "missed, with an error of 0.23 eV in a change of contact in spectra, against 0.20 for predicting no change, though it met the bar in devices and, over all the spectra, for a change of channel", "least_change_taken_as_resolved": "0.45 eV"}, "hole barrier": {"bar": "missed, with an error of 0.23 eV in a change of contact in spectra, against 0.20 for predicting no change, though it met the bar in devices and, over all the spectra, for a change of channel", "least_change_taken_as_resolved": "0.45 eV"}}, "failed": {"a barrier's change between two contacts, against spectra": "an error in a change of 0.23 eV, against a bar of 0.40 and 0.20 for predicting no change, though it beat that against devices"}}, "limits": "This is an ideal, clean and static contact to an undoped sheet, unlike a metal that is evaporated straight onto one. The free sheet's edges are moved rigidly, which leaves out the contact's screening of the gap and the mixing of their states. Barriers read from transistors can be far lower. Only pure Fe, Co and Ni have spin, and no charge density wave is looked for, though a contact's free top layer can relax into one. The sheet can shift one thin slab's work function by up to about 0.3 eV.", "definitions": "The electron barrier is the sheet's conduction edge less the Fermi level, and the hole barrier the Fermi level less its valence edge. The spacing is between the two facing planes of atoms. The work of separation parts the two without letting either relax.", "free_sheet": {"structure": "1T", "lattice_A": [3.633, 3.633], "ionisation_energy_eV": 6.946, "electron_affinity_eV": 4.893}, "values": {"electron_barrier_eV": 0.259, "hole_barrier_eV": 1.794, "work_function_of_slab_underside_eV": 3.973, "vacuum_level_change_on_adding_sheet_eV": 1.12, "rigid_work_of_separation_J_per_m2": 0.425, "spacing_between_outer_planes_A": 3.094}, "cells": [{"contact_thickness": "4 planes", "contact_strains": [0.0185, -0.02], "area_A2": 171.48, "weight": 0.5, "values": {"electron_barrier_eV": 0.251, "hole_barrier_eV": 1.802, "work_function_of_slab_underside_eV": 4.04, "vacuum_level_change_on_adding_sheet_eV": 1.052, "rigid_work_of_separation_J_per_m2": 0.391, "spacing_between_outer_planes_A": 3.146}, "largest_force_eV_per_A": 0.004, "structure_from_learned_potential": {"cell_A": [[-5.45, -9.439, 0.0], [12.716, -9.439, 0.0], [0.0, 0.0, 27.535]], "symbols": ["Hf", "S", "S", "Hf", "S", "S", "Hf", "S", "S", "Hf", "S", "S", "Hf", "S", "S", "Hf", "S", "S", "Hf", "S", "S", "Hf", "S", "S", "Hf", "S", "S", "Hf", "S", "S", "Hf", "S", "S", "Hf", "S", "S", "Hf", "S", "S", "Hf", "S", "S", "Hf", "S", "S", "Pb", "Pb", "Pb", "Pb", "Pb", "Pb", "Pb", "Pb", "Pb", "Pb", "Pb", "Pb", "Pb", "Pb", "Pb", "Pb", "Pb", "Pb", "Pb", "Pb", "Pb", "Pb", "Pb", "Pb", "Pb", "Pb", "Pb", "Pb", "Pb", "Pb", "Pb", "Pb", "Pb", "Pb", "Pb", "Pb", "Pb", "Pb", "Pb", "Pb", "Pb", "Pb", "Pb", "Pb", "Pb", "Pb", "Pb", "Pb", "Pb", "Pb", "Pb", "Pb", "Pb", "Pb", "Pb", "Pb"], "positions_A": [[3.742, -19.395, 19.099], [3.734, -17.301, 20.524], [5.556, -18.344, 17.635], [1.922, -16.251, 19.093], [1.912, -14.153, 20.517], [3.741, -15.204, 17.653], [0.107, -13.097, 19.081], [0.112, -10.997, 20.496], [1.934, -12.06, 17.628], [9.194, -22.54, 19.085], [9.205, -20.44, 20.501], [11.01, -21.496, 17.613], [7.38, -19.394, 19.087], [7.38, -17.306, 20.523], [9.189, -18.34, 17.615], [5.558, -16.255, 19.11], [5.549, -14.156, 20.535], [7.369, -15.198, 17.66], [3.736, -13.101, 19.108], [3.737, -10.994, 20.513], [5.563, -12.067, 17.656], [1.93, -9.95, 19.07], [1.932, -7.859, 20.501], [3.751, -8.909, 17.609], [11.016, -19.39, 19.065], [11.02, -17.307, 20.508], [12.832, -18.34, 17.604], [9.197, -16.256, 19.099], [9.195, -14.161, 20.533], [11.003, -15.194, 17.644], [7.372, -13.106, 19.123], [7.373, -10.996, 20.525], [9.191, -12.063, 17.661], [5.559, -9.952, 19.089], [5.55, -7.856, 20.509], [7.379, -8.914, 17.627], [3.742, -6.807, 19.072], [3.743, -4.713, 20.503], [5.562, -5.761, 17.624], [12.831, -16.25, 19.081], [12.838, -14.157, 20.516], [14.638, -15.195, 17.616], [11.01, -13.106, 19.113], [11.016, -10.999, 20.52], [12.818, -12.057, 17.64], [-1.933, -10.098, 14.48], [-1.308, -6.729, 14.491], [-0.611, -3.362, 14.489], [0.005, 0.028, 14.491], [1.563, -10.815, 14.489], [2.183, -7.441, 14.488], [2.877, -4.054, 14.497], [4.4, -14.845, 14.491], [5.07, -11.488, 14.495], [5.69, -8.124, 14.487], [6.348, -4.746, 14.493], [7.909, -15.495, 14.497], [8.578, -12.142, 14.498], [9.208, -8.775, 14.5], [1.427, -2.023, 12.116], [-3.374, -8.091, 12.116], [9.991, -14.159, 12.116], [10.64, -10.788, 12.116], [-0.519, -12.136, 12.116], [0.13, -8.765, 12.116], [0.778, -5.394, 12.116], [7.786, -6.742, 12.116], [2.984, -12.811, 12.116], [3.633, -9.439, 12.116], [4.282, -6.068, 12.116], [5.839, -16.856, 12.116], [6.488, -13.485, 12.116], [7.137, -10.114, 12.116], [-0.649, -3.371, 9.343], [-5.45, -9.439, 9.343], [7.915, -15.508, 9.343], [8.564, -12.136, 9.343], [2.855, -4.045, 9.343], [-1.946, -10.114, 9.343], [-1.298, -6.742, 9.343], [5.709, -8.091, 9.343], [0.908, -14.159, 9.343], [1.557, -10.788, 9.343], [2.206, -7.417, 9.343], [9.213, -8.765, 9.343], [4.412, -14.833, 9.343], [5.061, -11.462, 9.343], [-2.725, -4.72, 7.0], [10.64, -10.788, 7.0], [5.839, -16.856, 7.0], [6.488, -13.485, 7.0], [0.778, -5.394, 7.0], [1.427, -2.023, 7.0], [-3.374, -8.091, 7.0], [3.633, -9.439, 7.0], [4.282, -6.068, 7.0], [-0.519, -12.136, 7.0], [0.13, -8.765, 7.0], [7.137, -10.114, 7.0], [7.786, -6.742, 7.0], [2.984, -12.811, 7.0]]}, "structure_after_dft": {"cell_A": [[-5.45, -9.439, 0.0], [12.716, -9.439, 0.0], [0.0, 0.0, 27.535]], "symbols": ["Hf", "S", "S", "Hf", "S", "S", "Hf", "S", "S", "Hf", "S", "S", "Hf", "S", "S", "Hf", "S", "S", "Hf", "S", "S", "Hf", "S", "S", "Hf", "S", "S", "Hf", "S", "S", "Hf", "S", "S", "Hf", "S", "S", "Hf", "S", "S", "Hf", "S", "S", "Hf", "S", "S", "Pb", "Pb", "Pb", "Pb", "Pb", "Pb", "Pb", "Pb", "Pb", "Pb", "Pb", "Pb", "Pb", "Pb", "Pb", "Pb", "Pb", "Pb", "Pb", "Pb", "Pb", "Pb", "Pb", "Pb", "Pb", "Pb", "Pb", "Pb", "Pb", "Pb", "Pb", "Pb", "Pb", "Pb", "Pb", "Pb", "Pb", "Pb", "Pb", "Pb", "Pb", "Pb", "Pb", "Pb", "Pb", "Pb", "Pb", "Pb", "Pb", "Pb", "Pb", "Pb", "Pb", "Pb", "Pb", "Pb"], "positions_A": [[3.742, -19.39, 19.096], [3.732, -17.293, 20.522], [5.554, -18.335, 17.62], [1.919, -16.252, 19.076], [1.911, -14.146, 20.498], [3.75, -15.205, 17.63], [0.11, -13.101, 19.048], [0.112, -10.996, 20.464], [1.943, -12.071, 17.588], [9.198, -22.538, 19.052], [9.211, -20.438, 20.478], [11.016, -21.495, 17.574], [7.38, -19.387, 19.075], [7.385, -17.3, 20.518], [9.183, -18.327, 17.59], [5.557, -16.25, 19.104], [5.55, -14.147, 20.533], [7.369, -15.19, 17.645], [3.741, -13.103, 19.089], [3.729, -10.988, 20.49], [5.573, -12.069, 17.632], [1.926, -9.955, 19.032], [1.928, -7.86, 20.467], [3.756, -8.914, 17.57], [11.014, -19.39, 19.034], [11.027, -17.304, 20.484], [12.828, -18.338, 17.559], [9.195, -16.248, 19.085], [9.205, -14.153, 20.528], [10.996, -15.183, 17.611], [7.378, -13.102, 19.119], [7.368, -10.988, 20.521], [9.193, -12.053, 17.646], [5.556, -9.955, 19.071], [5.543, -7.853, 20.491], [7.384, -8.911, 17.608], [3.739, -6.811, 19.038], [3.745, -4.713, 20.472], [5.57, -5.769, 17.587], [12.828, -16.249, 19.044], [12.845, -14.156, 20.491], [14.641, -15.195, 17.574], [11.016, -13.098, 19.097], [11.021, -10.994, 20.514], [12.821, -12.045, 17.61], [-1.934, -10.099, 14.467], [-1.3, -6.741, 14.454], [-0.632, -3.368, 14.453], [0.016, 0.014, 14.467], [1.55, -10.785, 14.46], [2.195, -7.429, 14.453], [2.864, -4.044, 14.458], [4.401, -14.833, 14.456], [5.052, -11.466, 14.453], [5.699, -8.108, 14.456], [6.353, -4.722, 14.458], [7.912, -15.503, 14.455], [8.57, -12.137, 14.45], [9.216, -8.769, 14.463], [1.427, -2.023, 12.084], [-3.374, -8.091, 12.084], [9.991, -14.159, 12.084], [10.64, -10.788, 12.084], [-0.519, -12.136, 12.084], [0.13, -8.765, 12.084], [0.778, -5.394, 12.084], [7.786, -6.742, 12.084], [2.984, -12.811, 12.084], [3.633, -9.439, 12.084], [4.282, -6.068, 12.084], [5.839, -16.856, 12.084], [6.488, -13.485, 12.084], [7.137, -10.114, 12.084], [-0.649, -3.371, 9.407], [-5.45, -9.439, 9.407], [7.915, -15.508, 9.407], [8.564, -12.136, 9.407], [2.855, -4.045, 9.407], [-1.946, -10.114, 9.407], [-1.298, -6.742, 9.407], [5.709, -8.091, 9.407], [0.908, -14.159, 9.407], [1.557, -10.788, 9.407], [2.206, -7.417, 9.407], [9.213, -8.765, 9.407], [4.412, -14.833, 9.407], [5.061, -11.462, 9.407], [-2.725, -4.72, 7.079], [10.64, -10.788, 7.079], [5.839, -16.856, 7.079], [6.488, -13.485, 7.079], [0.778, -5.394, 7.079], [1.427, -2.023, 7.079], [-3.374, -8.091, 7.079], [3.633, -9.439, 7.079], [4.282, -6.068, 7.079], [-0.519, -12.136, 7.079], [0.13, -8.765, 7.079], [7.137, -10.114, 7.079], [7.786, -6.742, 7.079], [2.984, -12.811, 7.079]]}}, {"contact_thickness": "5 planes", "contact_strains": [0.0185, -0.02], "area_A2": 171.48, "weight": 0.5, "values": {"electron_barrier_eV": 0.267, "hole_barrier_eV": 1.786, "work_function_of_slab_underside_eV": 3.905, "vacuum_level_change_on_adding_sheet_eV": 1.188, "rigid_work_of_separation_J_per_m2": 0.459, "spacing_between_outer_planes_A": 3.041}, "largest_force_eV_per_A": 0.004, "structure_from_learned_potential": {"cell_A": [[-5.45, -9.439, 0.0], [12.716, -9.439, 0.0], [0.0, 0.0, 29.928]], "symbols": ["Hf", "S", "S", "Hf", "S", "S", "Hf", "S", "S", "Hf", "S", "S", "Hf", "S", "S", "Hf", "S", "S", "Hf", "S", "S", "Hf", "S", "S", "Hf", "S", "S", "Hf", "S", "S", "Hf", "S", "S", "Hf", "S", "S", "Hf", "S", "S", "Hf", "S", "S", "Hf", "S", "S", "Pb", "Pb", "Pb", "Pb", "Pb", "Pb", "Pb", "Pb", "Pb", "Pb", "Pb", "Pb", "Pb", "Pb", "Pb", "Pb", "Pb", "Pb", "Pb", "Pb", "Pb", "Pb", "Pb", "Pb", "Pb", "Pb", "Pb", "Pb", "Pb", "Pb", "Pb", "Pb", "Pb", "Pb", "Pb", "Pb", "Pb", "Pb", "Pb", "Pb", "Pb", "Pb", "Pb", "Pb", "Pb", "Pb", "Pb", "Pb", "Pb", "Pb", "Pb", "Pb", "Pb", "Pb", "Pb", "Pb", "Pb", "Pb", "Pb", "Pb", "Pb", "Pb", "Pb", "Pb", "Pb", "Pb", "Pb", "Pb", "Pb", "Pb"], "positions_A": [[3.736, -19.396, 21.49], [3.731, -17.303, 22.915], [5.55, -18.347, 20.017], [1.92, -16.248, 21.487], [1.909, -14.151, 22.912], [3.743, -15.197, 20.041], [0.102, -13.094, 21.478], [0.107, -10.998, 22.894], [1.93, -12.055, 20.02], [9.189, -22.545, 21.478], [9.196, -20.446, 22.891], [11.004, -21.5, 20.001], [7.373, -19.402, 21.476], [7.373, -17.316, 22.915], [9.184, -18.347, 20.005], [5.554, -16.26, 21.503], [5.544, -14.16, 22.928], [7.369, -15.203, 20.049], [3.731, -13.095, 21.508], [3.736, -10.991, 22.912], [5.556, -12.061, 20.048], [1.927, -9.946, 21.472], [1.932, -7.857, 22.903], [3.747, -8.905, 20.005], [11.011, -19.395, 21.462], [11.016, -17.314, 22.906], [12.828, -18.343, 19.999], [9.193, -16.267, 21.499], [9.188, -14.167, 22.926], [10.999, -15.207, 20.035], [7.365, -13.108, 21.52], [7.37, -10.996, 22.917], [9.181, -12.068, 20.047], [5.555, -9.946, 21.488], [5.552, -7.851, 22.906], [7.373, -8.909, 20.015], [3.741, -6.805, 21.472], [3.739, -4.711, 22.9], [5.562, -5.758, 20.014], [12.829, -16.256, 21.482], [12.831, -14.16, 22.91], [14.636, -15.203, 20.006], [11.003, -13.115, 21.506], [11.008, -11.005, 22.907], [12.809, -12.069, 20.025], [-1.906, -10.076, 16.962], [-1.315, -6.691, 16.988], [-0.568, -3.326, 16.982], [0.027, 0.063, 16.976], [1.584, -10.838, 16.985], [2.174, -7.445, 16.969], [2.886, -4.041, 16.98], [4.364, -14.865, 16.986], [5.099, -11.524, 16.999], [5.675, -8.162, 16.962], [6.32, -4.77, 16.974], [7.892, -15.472, 16.998], [8.615, -12.138, 16.998], [9.21, -8.787, 16.986], [1.427, -2.023, 14.533], [-3.374, -8.091, 14.533], [9.991, -14.159, 14.533], [10.64, -10.788, 14.533], [-0.519, -12.136, 14.533], [0.13, -8.765, 14.533], [0.778, -5.394, 14.533], [7.786, -6.742, 14.533], [2.984, -12.811, 14.533], [3.633, -9.439, 14.533], [4.282, -6.068, 14.533], [5.839, -16.856, 14.533], [6.488, -13.485, 14.533], [7.137, -10.114, 14.533], [-0.649, -3.371, 11.994], [-5.45, -9.439, 11.994], [7.915, -15.508, 11.994], [8.564, -12.136, 11.994], [2.855, -4.045, 11.994], [-1.946, -10.114, 11.994], [-1.298, -6.742, 11.994], [5.709, -8.091, 11.994], [0.908, -14.159, 11.994], [1.557, -10.788, 11.994], [2.206, -7.417, 11.994], [9.213, -8.765, 11.994], [4.412, -14.833, 11.994], [5.061, -11.462, 11.994], [-2.725, -4.72, 9.379], [10.64, -10.788, 9.379], [5.839, -16.856, 9.379], [6.488, -13.485, 9.379], [0.778, -5.394, 9.379], [1.427, -2.023, 9.379], [-3.374, -8.091, 9.379], [3.633, -9.439, 9.379], [4.282, -6.068, 9.379], [-0.519, -12.136, 9.379], [0.13, -8.765, 9.379], [7.137, -10.114, 9.379], [7.786, -6.742, 9.379], [2.984, -12.811, 9.379], [7.915, -15.508, 7.0], [8.564, -12.136, 7.0], [9.213, -8.765, 7.0], [4.412, -14.833, 7.0], [-1.298, -6.742, 7.0], [-0.649, -3.371, 7.0], [12.716, -9.439, 7.0], [1.557, -10.788, 7.0], [2.206, -7.417, 7.0], [2.855, -4.045, 7.0], [-1.946, -10.114, 7.0], [5.061, -11.462, 7.0], [5.709, -8.091, 7.0], [6.358, -4.72, 7.0]]}, "structure_after_dft": {"cell_A": [[-5.45, -9.439, 0.0], [12.716, -9.439, 0.0], [0.0, 0.0, 29.928]], "symbols": ["Hf", "S", "S", "Hf", "S", "S", "Hf", "S", "S", "Hf", "S", "S", "Hf", "S", "S", "Hf", "S", "S", "Hf", "S", "S", "Hf", "S", "S", "Hf", "S", "S", "Hf", "S", "S", "Hf", "S", "S", "Hf", "S", "S", "Hf", "S", "S", "Hf", "S", "S", "Hf", "S", "S", "Pb", "Pb", "Pb", "Pb", "Pb", "Pb", "Pb", "Pb", "Pb", "Pb", "Pb", "Pb", "Pb", "Pb", "Pb", "Pb", "Pb", "Pb", "Pb", "Pb", "Pb", "Pb", "Pb", "Pb", "Pb", "Pb", "Pb", "Pb", "Pb", "Pb", "Pb", "Pb", "Pb", "Pb", "Pb", "Pb", "Pb", "Pb", "Pb", "Pb", "Pb", "Pb", "Pb", "Pb", "Pb", "Pb", "Pb", "Pb", "Pb", "Pb", "Pb", "Pb", "Pb", "Pb", "Pb", "Pb", "Pb", "Pb", "Pb", "Pb", "Pb", "Pb", "Pb", "Pb", "Pb", "Pb", "Pb", "Pb", "Pb", "Pb"], "positions_A": [[3.74, -19.39, 21.462], [3.731, -17.295, 22.89], [5.548, -18.334, 19.978], [1.917, -16.254, 21.45], [1.908, -14.149, 22.873], [3.746, -15.199, 19.997], [0.105, -13.102, 21.43], [0.104, -10.996, 22.84], [1.936, -12.07, 19.962], [9.195, -22.542, 21.425], [9.201, -20.442, 22.845], [11.01, -21.501, 19.942], [7.377, -19.39, 21.438], [7.381, -17.304, 22.883], [9.18, -18.332, 19.952], [5.555, -16.255, 21.472], [5.549, -14.15, 22.899], [7.366, -15.189, 20.005], [3.736, -13.103, 21.469], [3.727, -10.988, 22.867], [5.564, -12.066, 20.0], [1.922, -9.954, 21.413], [1.923, -7.86, 22.844], [3.75, -8.913, 19.944], [11.01, -19.392, 21.406], [11.02, -17.307, 22.854], [12.826, -18.343, 19.93], [9.194, -16.254, 21.452], [9.2, -14.157, 22.891], [10.995, -15.189, 19.972], [7.375, -13.103, 21.49], [7.367, -10.988, 22.888], [9.185, -12.055, 20.005], [5.553, -9.953, 21.446], [5.542, -7.852, 22.866], [7.377, -8.907, 19.973], [3.735, -6.813, 21.416], [3.738, -4.715, 22.848], [5.567, -5.766, 19.957], [12.825, -16.252, 21.418], [12.838, -14.16, 22.859], [14.639, -15.2, 19.941], [11.014, -13.103, 21.463], [11.015, -10.997, 22.875], [12.815, -12.052, 19.97], [-1.924, -10.093, 16.927], [-1.318, -6.72, 16.924], [-0.618, -3.349, 16.927], [0.017, 0.032, 16.933], [1.57, -10.81, 16.925], [2.182, -7.427, 16.902], [2.869, -4.037, 16.922], [4.386, -14.843, 16.945], [5.077, -11.493, 16.933], [5.688, -8.119, 16.908], [6.348, -4.739, 16.931], [7.892, -15.49, 16.944], [8.591, -12.139, 16.934], [9.21, -8.766, 16.924], [1.427, -2.023, 14.533], [-3.374, -8.091, 14.533], [9.991, -14.159, 14.533], [10.64, -10.788, 14.533], [-0.519, -12.136, 14.533], [0.13, -8.765, 14.533], [0.778, -5.394, 14.533], [7.786, -6.742, 14.533], [2.984, -12.811, 14.533], [3.633, -9.439, 14.533], [4.282, -6.068, 14.533], [5.839, -16.856, 14.533], [6.488, -13.485, 14.533], [7.137, -10.114, 14.533], [-0.649, -3.371, 12.033], [-5.45, -9.439, 12.033], [7.915, -15.508, 12.033], [8.564, -12.136, 12.033], [2.855, -4.045, 12.033], [-1.946, -10.114, 12.033], [-1.298, -6.742, 12.033], [5.709, -8.091, 12.033], [0.908, -14.159, 12.033], [1.557, -10.788, 12.033], [2.206, -7.417, 12.033], [9.213, -8.765, 12.033], [4.412, -14.833, 12.033], [5.061, -11.462, 12.033], [-2.725, -4.72, 9.429], [10.64, -10.788, 9.429], [5.839, -16.856, 9.429], [6.488, -13.485, 9.429], [0.778, -5.394, 9.429], [1.427, -2.023, 9.429], [-3.374, -8.091, 9.429], [3.633, -9.439, 9.429], [4.282, -6.068, 9.429], [-0.519, -12.136, 9.429], [0.13, -8.765, 9.429], [7.137, -10.114, 9.429], [7.786, -6.742, 9.429], [2.984, -12.811, 9.429], [7.915, -15.508, 7.118], [8.564, -12.136, 7.118], [9.213, -8.765, 7.118], [4.412, -14.833, 7.118], [-1.298, -6.742, 7.118], [-0.649, -3.371, 7.118], [12.716, -9.439, 7.118], [1.557, -10.788, 7.118], [2.206, -7.417, 7.118], [2.855, -4.045, 7.118], [-1.946, -10.114, 7.118], [5.061, -11.462, 7.118], [5.709, -8.091, 7.118], [6.358, -4.72, 7.118]]}}], "notes_on_the_results": {"notes": ["in the slab's own method the sheet's conduction edge lies at +0.07 eV from the Fermi level, so with 0.1 eV of smearing electrons enter that band and hold the Fermi level there; the electron barrier uses HSE06's edge with its spin–orbit shift, which lies at +0.19 eV from that one"]}, "run_times": ["starting structure from the learned potential PET-MAD, 2 runs (101 to 115 atoms): 28 to 30 s each on 16 vCPUs (AMD EPYC).", "r²SCAN+rVV10 relaxation in our DFT code, 2 runs (101 to 115 atoms): 550 to 586 s each on 60 vCPUs (Intel Xeon).", "r²SCAN+rVV10 single point in our DFT code, 2 runs (101 to 115 atoms): 183 to 205 s each on 60 vCPUs (AMD EPYC).", "r²SCAN+rVV10 single points on the whole and its two parts in our DFT code, 2 runs (101 to 115 atoms): 141 to 334 s each on 60 vCPUs (AMD EPYC)."]}